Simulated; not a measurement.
{"step": "CH3CHCHC* → CH2CHCHC* + H*", "face": "Ni₂Al₃(10-11)", "about": "Part of a network of reactions for the thermal atomic layer deposition of Ni2Al3 on itself. The slab was cut from the crystal at rev-vdW-DF2's lattice (a = 4.023, c = 4.895 Å), and is 8.5 Å thick, with its lowest 56% of atoms held and Al outermost. In rev-vdW-DF2 it had the lowest surface energy of 27 endings of 9 low-index faces that aren't polar, each in its smallest cell, at chemical potentials midway between those of the film's equilibria with its two neighbouring solids. In rev-vdW-DF2's tests of this slab with Cl, CO and an adatom, a finer k-mesh than the energies' moved an energy of adsorption by up to 0.01 eV (0.9%), a wider cell (where the site was the same) by 0.01 eV (0.9%), and more held layers by 0.04 eV (2.9%), where the percentages are of those energies' mean size.", "method": "Plane-wave PAW DFT in our DFT code. rev-vdW-DF2 made the structures and vibrations, from starts that learned potentials proposed, and r²SCAN+rVV10, optB88-vdW and RPBE are single points on those structures. optB88-vdW is close kin to rev-vdW-DF2, so their agreement shows little, and RPBE has no dispersion, so it binds large fragments too weakly. A star marks what is adsorbed. Each fragment is alone in its cell on a clean face, where a film that grows is crowded and rough. Energies are electronic, with no zero-point energy unless they say so. The slab is Al60Ni30, with its lowest 50 atoms held, in a cell of 1.21 nm² by 25 Å, with a dipole correction. Its k-mesh is 2×2 shifted for structures and 3×3 for energies, which are extrapolated from a Gaussian smearing of 0.2 eV. Each energy had a search for lower electronic states. rev-vdW-DF2's also tested for a magnet, and the other methods have spin only where it found one. Wavenumbers are with the slab held still, so by the reduced mass the stretch of a bond to one of its atoms is too low, by up to about half where that atom is much the lighter. Reactants and products are each at their lowest found, and apart, from runs that aren't among those timed here. Atoms count as bonded within 1.22 times the sum of their covalent radii plus 0.1 Å, and hollows of different stacking aren't told apart.", "search": "The learned potential PET-MAD began 18 scans and 40 guesses with the bonds half made, and refined the lowest, which it also tried at 24 other places. Another learned potential climbed from 32 copies of the lowest tops. DFT tried 3 of the lowest paths, and a lower one may exist. Moves between sites and conformers are taken to be faster than the step. One calculator jumped between all these structures, which is the likely cause of any warning on its trajectory's energy.", "known_errors": ["Against 15 barriers of small molecules on Ru, Rh, Ir and NiAl, derived from measurements (three are those of functionals that match molecular beams, one of them RPBE), the mean absolute error was 0.41 eV (46% of the mean size) in rev-vdW-DF2, 0.50 (55%) in r²SCAN+rVV10, 0.35 (39%) in optB88-vdW and 0.16 (18%) in RPBE. On average rev-vdW-DF2 put the 7 from the gas 0.56 eV (77%) too low, the 5 splittings on the surface 0.29 eV (31%) too low and the 3 recombinations 0.28 eV (22%) too high. In rev-vdW-DF2, 29 differences between them of over 0.2 eV (0.87 on average) were 58% off, and 86% had the right sign. So rev-vdW-DF2 missed our pass mark (0.2 eV and 25%, with differences under 50% off and 85% right in sign). RPBE met it. Trends between faces are barely tested. No measured case had a halogen, a precursor or a large ligand, or was on Mo or a silicide.", "A random 162 steps were searched again on PET-MAD alone, about three times as hard and from another seed. In rev-vdW-DF2 its top was over 0.1 eV lower (about 14% of a typical barrier) in 24, and that much higher in 11. Only 10 of the lower ones were converged saddles that lead to the products, and those were at most 0.5 eV lower.", "As a test of the program alone, VASP made r²SCAN+rVV10 single points on the same structures for 1099 steps of smaller fragments without spin. Its barriers differed from our DFT code's by a mean 0.004 eV (0.6% of their mean size), and by at most 0.03."], "outcome": "The top is a saddle that was converged on DFT's forces, with a negative curvature along its mode. DFT relaxations from its two sides gave the structures before and after it. Those could stop at 0.05 eV/Å, so either may be a shelf and no true minimum.", "top_above_the_reactants_eV": {"rev-vdW-DF2": 1.04, "r²SCAN+rVV10": 1.13, "optB88-vdW": 1.05, "RPBE": 1.31, "range": "0.27 eV, 24% of their mean size (0.09 eV without RPBE)"}, "reaction_energy_eV": {"rev-vdW-DF2": -0.33, "r²SCAN+rVV10": -0.34, "optB88-vdW": -0.4, "RPBE": -0.13, "range": "0.27 eV, 90% of their mean size (0.07 eV without RPBE)", "signs": "agree"}, "rates": {"about": "By transition-state theory, at kT/h over the highest in free energy of the top and the two sides, with no tunnelling, diffusion or count of equivalent paths. Where two fragments meet, a constant is per site, and is to be multiplied by both coverages. The adsorbate's atoms vibrate harmonically on a rigid slab, with imaginary modes and those under 50 cm⁻¹ raised to that, which understates the entropy of what is loosely bound.", "°C": [200, 300, 400], "forward": {"rev-vdW-DF2_zero_point_change_to_the_top_eV": -0.17, "rev-vdW-DF2_prefactor_over_the_top_at_300_°C_per_s": "4.1e+11", "log10_rate_constant_per_s": {"rev-vdW-DF2": [2.3, 4.0, 5.2], "r²SCAN+rVV10": [1.4, 3.2, 4.5], "optB88-vdW": [2.3, 3.9, 5.1], "RPBE": [-0.5, 1.6, 3.1], "range": [2.8, 2.4, 2.1], "range_without_RPBE": [0.9, 0.8, 0.7]}}, "backward": {"rev-vdW-DF2_zero_point_change_to_the_top_eV": -0.03, "rev-vdW-DF2_prefactor_over_the_top_at_300_°C_per_s": "4.4e+12", "log10_rate_constant_per_s": {"rev-vdW-DF2": [-1.7, 0.8, 2.6], "r²SCAN+rVV10": [-2.7, 0.0, 1.9], "optB88-vdW": [-2.6, 0.1, 2.0], "RPBE": [-2.4, 0.3, 2.1], "range": [1.0, 0.8, 0.7], "range_without_RPBE": [1.0, 0.8, 0.7]}}}, "in_rev-vdW-DF2": {"apart": {"CH3CHCHC*": "C to 4 Al", "CH2CHCHC*": "C to 4 Al; C to 1 Al", "H*": "H to 1 Al"}, "along_the_path": {"before": {"eV_against_the_top_on_the_structures_mesh": -1.04, "parting_C6–H7_Å": 1.11, "bonded": "C to 4 Al"}, "top": {"eV_against_the_top_on_the_structures_mesh": 0.0, "parting_C6–H7_Å": 1.66, "bonded": "C to 4 Al; C to 1 Al; H to 1 Al"}, "after": {"eV_against_the_top_on_the_structures_mesh": -1.13, "parting_C6–H7_Å": 3.09, "bonded": "C to 4 Al; C to 1 Al; H to 1 Al"}}, "at_the_top": {"bonds_to_the_slab_Å": {"C1–Al(s)": [2.05, 2.07, 2.15, 2.16], "C2–Al(s)": [2.34], "H7–Al(s)": [1.74]}, "own_bonds_Å": {"C1–C2": 1.46, "C2–H3": 1.1, "C2–C4": 1.42, "C4–H5": 1.09, "C4–C6": 1.39, "C6–H8": 1.09, "C6–H9": 1.1}, "bader_charge_e": -2.79, "bader_charges_e": {"C1": -2.04, "C2": -0.21, "H3": 0.0, "C4": -0.03, "H5": 0.02, "C6": -0.07, "H7": -0.48, "H8": 0.05, "H9": -0.02}, "work_function_eV": {"clean": 3.87, "with_it": 3.76}, "largest_move_of_a_slab_atom_Å": 0.3, "wavenumbers_cm-1": "968i 86 160 183 239 289 356 450 467 607 666 715 745 866 937 973 1029 1137 1191 1285 1362 1402 1500 2946 2959 3047 3094", "structure_Å": "C1 0.00 0.00 0.91; C2 -0.72 0.45 2.09; H3 -1.50 -0.21 2.51; C4 -0.46 1.59 2.90; H5 -1.20 1.80 3.68; C6 0.60 2.49 2.77; H7 0.30 3.80 1.81; H8 0.80 3.18 3.59; H9 1.50 2.20 2.22; Al(s) 1.73 -1.03 0.12; Al(s) -1.68 1.02 0.04; Al(s) 0.96 1.51 -0.12; Al(s) -0.87 -1.56 -0.09; Al(s) 0.38 4.49 0.21"}}, "run_times": ["a search for a fragment's poses with the learned potential PET-MAD (99 atoms): 830 s on 16 vCPUs (Intel Xeon).", "a search for a step's saddles with the learned potential PET-MAD (99 atoms): 1,386 s on 16 vCPUs (Intel Xeon).", "rev-vdW-DF2 search for a saddle and its ends in our DFT code, with the learned potential PET-MAD choosing the steps (99 atoms): 1,139 s on 16 vCPUs (AMD EPYC).", "rev-vdW-DF2 relaxation of a slab in our DFT code (90 atoms): 31 s on 16 vCPUs (AMD EPYC).", "rev-vdW-DF2 single point on a slab in our DFT code, with a search for lower electronic states, 3 runs (90 to 99 atoms): 43 to 650 s each on 16 vCPUs (Intel Xeon).", "r²SCAN+rVV10 single point on a slab in our DFT code, with a search for lower electronic states, 2 runs (90 to 99 atoms): 135 to 376 s each on 16 vCPUs (AMD EPYC, Intel Xeon).", "optB88-vdW single point on a slab in our DFT code, with a search for lower electronic states, 2 runs (90 to 99 atoms): 32 to 80 s each on 16 vCPUs (AMD EPYC).", "RPBE single point on a slab in our DFT code, with a search for lower electronic states, 2 runs (90 to 99 atoms): 42 to 104 s each on 16 vCPUs (AMD EPYC, Intel Xeon).", "searches for saddles and their ends with a learned potential, and not DFT (99 atoms): 22 s on one shared H100.", "rev-vdW-DF2 force constants of an adsorbate by finite differences in our DFT code, 2 runs (99 atoms): 548 to 745 s each on 16 vCPUs (Intel Xeon)."]}